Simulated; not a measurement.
{"fragment": "OOH", "formula": "HO2", "covered_by": "CH2CHCH2*, 3 in the cell, or 3.0 a nm²", "face": "Rh(111)", "about": "Part of a network of reactions for the thermal atomic layer deposition of Rh on itself. The slab was cut from the crystal at rev-vdW-DF2's lattice (a = 3.811 Å), and is 6.6 Å thick, with its lowest 50% of atoms held. In rev-vdW-DF2's tests of this slab with Cl, CO and an adatom, a finer k-mesh than the energies' moved an energy of adsorption by up to 0.01 eV (0.6%), a wider cell (where the site was the same) by 0.04 eV (2.1%), and more held layers by 0.06 eV (3.0%), where the percentages are of those energies' mean size. The clean slab has no moment in rev-vdW-DF2, but r²SCAN+rVV10 has a magnetic state that is 3 meV an atom lower, which isn't used.", "method": "Plane-wave PAW DFT in our DFT code. rev-vdW-DF2 made the structures and vibrations, from starts that learned potentials proposed, and r²SCAN+rVV10, optB88-vdW and RPBE are single points on those structures. optB88-vdW is close kin to rev-vdW-DF2, so their agreement shows little. RPBE has no dispersion, so it binds large fragments too weakly, to the slab and to each other. A star marks what is adsorbed. Energies are electronic, with no zero-point energy unless they say so. PET-MAD ran with D3 dispersion. The slab is Rh64, with its lowest 32 atoms held, in a cell of 1.01 nm² by 22.5 Å, with a dipole correction. Its k-mesh is 2×2 shifted for structures and 3×3 shifted for energies, which are extrapolated from a Gaussian smearing of 0.2 eV. Each energy had a search for lower electronic states. rev-vdW-DF2's also tested for a magnet, and the other methods have spin only where it found one. In a bond or a structure the slab's atoms are marked (s) and the layer's (l), and z is from the slab's highest atom under the layer alone. Atoms count as bonded within 1.22 times the sum of their covalent radii plus 0.1 Å, and hollows of different stacking aren't told apart. The layer's copies are spectators, and whatever the equation names is added to them. Every structure has that same count, which stay whole on the slab but are arranged anew, and its energy is taken against the layer alone, as its own search arranged it, which needn't be the lowest way. What is added can squeeze the spectators into the rest of a small cell, which can cost more than on a wide face at this coverage. Only a metal atom that is added, bare or in a complex, may bond to spectators, and not if one of its ligands is their like. Any other bond to one counts as another species, and so as another step. Whether such a layer would form, or last at a process's temperature, isn't tested here.", "the_layer_alone_in_rev-vdW-DF2": {"copies_by_their_bonds": {"C to 1 Rh (×3)": 3}}, "known_errors": ["Against 9 binding energies of H, O and small molecules on Ru, Rh and Ir, derived from measurements, the mean absolute error was 0.33 eV (29% of the mean size) in rev-vdW-DF2, 0.49 (43%) in r²SCAN+rVV10, 0.33 (29%) in optB88-vdW and 0.29 (25%) in RPBE. In rev-vdW-DF2, all of them were too strong. RPBE's error is mostly that of NH₃ and two alkanes, which it binds too weakly or not at all. In rev-vdW-DF2, 7 differences between them of over 0.2 eV (0.61 on average) were 25% off, and 100% had the right sign. So rev-vdW-DF2 missed our pass mark (0.2 eV and 25%, with differences under 50% off and 85% right in sign). Trends between faces are barely tested. No measured case had a halogen, a precursor or a large ligand, or was on Mo or a compound.", "That check is of clean faces. Among spectators only two values were checked, water's binding among O on Ru and CO's barrier to burning among O on Rh (with 0.44 of a layer, against the measured 0.5), and the mean absolute error was 0.18 eV (20% of the mean size) in rev-vdW-DF2, 0.33 (37%) in r²SCAN+rVV10, 0.18 (21%) in optB88-vdW and 0.27 (30%) in RPBE. These are too few for a pass.", "A lower arrangement may exist. A fragment that is no step's reactant has seldom had such a start.", "Of 161 random states and tops on covered faces, a search twice as long from another seed found one lower by over 0.1 eV for 29 (18%), by 1.12 eV at most, and only a higher one for 25. It found one for 1 of the 2 that had none.", "In 14 random cases with no spin in the narrower cells, VASP's r²SCAN+rVV10 gave the saddles' heights over their two ends within 0.008 eV of this program's on average (1.0% of their mean size), and 0.04 eV at worst."], "search": "The learned potential PET-MAD relaxed 72 starts, and then 48 changes to the lowest. One more had DFT's state on the clean face, held while the spectators settled. Some were set aside, as it broke up (28 starts); it bonded to a spectator (4 starts). Another learned potential relaxed the lowest again. DFT relaxed 5 of the proposed structures.", "outcome": "No minimum was found in which it and the layer both stay whole, with no bond between them that would count as another species. In rev-vdW-DF2 the lowest of the starts that broke gave OH* + O*.", "run_times": ["a search for a fragment's layers with the learned potential PET-MAD (136 atoms): 3,012 s on 16 vCPUs (AMD EPYC).", "anneals by molecular dynamics, and relaxations with a learned potential, and not DFT (88 atoms): 107 s on one shared H100.", "relaxations with a learned potential, and not DFT, 2 runs (88 to 91 atoms): 1 to 4 s each on one shared H100.", "rev-vdW-DF2 relaxation of a slab in our DFT code, 9 runs (88 to 91 atoms): 83 to 1,136 s each on 16 vCPUs (AMD EPYC, Intel Xeon).", "rev-vdW-DF2 single point on a slab in our DFT code, with a search for lower electronic states, 3 runs (88 atoms): 24 to 322 s each on 16 vCPUs (AMD EPYC).", "a search for a fragment's poses with the learned potential PET-MAD (67 atoms): 248 s on 16 vCPUs (AMD EPYC).", "a search for a fragment's poses among spectators with the learned potential PET-MAD (91 atoms): 1,026 s on 16 vCPUs (Intel Xeon).", "a search for spectators' places around a held fragment with the learned potential PET-MAD (91 atoms): 103 s on 16 vCPUs (AMD EPYC).", "r²SCAN+rVV10 single point on a slab in our DFT code, with a search for lower electronic states (88 atoms): 127 s on 16 vCPUs (AMD EPYC).", "optB88-vdW single point on a slab in our DFT code, with a search for lower electronic states (88 atoms): 74 s on 16 vCPUs (AMD EPYC).", "RPBE single point on a slab in our DFT code, with a search for lower electronic states (88 atoms): 41 s on 16 vCPUs (AMD EPYC)."]}